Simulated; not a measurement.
{"formula": "NH4CaCl3", "space_group": "Pmc2_1", "property": "Bader charges", "method": {"name": "r²SCAN, with Bader's analysis of the density", "program": "our DFT code", "known_error": "In our tests on over 100 crystals, our DFT code's and VASP's mean charges of an element differed by 0.01 e in the median, and by about 0.3 e at most, in perchlorates, where our DFT code's match a calculation with all the electrons."}, "notes": ["A Bader charge is not an oxidation state: in a salt it's usually smaller, and in an alloy it also counts how the atoms share the space.", "Our own script averages the atoms' charges, and gives any maximum of the density on a bond between two like atoms of a non-metal or metalloid to those atoms.", "The remaining notes are on the crystal's structure and ground state.", "The gap in r²SCAN is typically 20 to 30% too narrow, by our tests."], "values": {"mean_charges_e": {"Ca": 1.6, "N": -1.14, "H": 0.49, "Cl": -0.81}, "mean_basin_volumes_Å3": {"Ca": 13.0, "N": 16.6, "H": 3.2, "Cl": 34.8}}, "structure": {"cell": {"a": 5.451, "b": 7.391, "c": 7.371}, "sites": [["Ca", "2a", 0, 0.2504, 0], ["N", "2b", 0.5, 0.2745, 0.4932], ["H", "2b", 0.5, 0.2578, 0.3549], ["H", "2b", 0.5, 0.4111, 0.5185], ["H", "4c", 0.3444, 0.217, 0.5473], ["Cl", "2a", 0, 0.0764, 0.6729], ["Cl", "2a", 0, 0.4381, 0.3125], ["Cl", "2b", 0.5, 0.258, 0.021]], "relaxed_in": "r²SCAN", "starting_structure": "a calculated one from the Alexandria database"}, "ground_state": {"method": "r²SCAN", "program": "our DFT code", "energy_above_hull_meV_per_atom": 0, "magnetic_order": "none"}, "run_times": {"this_property": ["Our DFT code, r²SCAN single point with Bader charges (18 atoms, 128 k-points): 34 s on 4 vCPUs (Intel Xeon)."]}}